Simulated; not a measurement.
{"formula": "Cs3Bi2PuTe6", "space_group": "C2/m", "property": "electric field gradients and quadrupole couplings", "method": {"name": "r²SCAN+rVV10", "program": "dft", "known_error": "In our tests on 74 crystals, none a known magnet or with a U, 83 quadrupole couplings lay typically 10% from the measured ones, but small ones can be far off, and in four salts with nearly degenerate d orbitals Fe's Mössbauer splittings were mostly 1.6 to 3 times too large."}, "notes": ["The gradients are for atoms at rest. Vzz is the tensor's principal value of largest size. A coupling is the size of eQVzz/h, for the isotope's tabulated quadrupole moment Q (Stone, IAEA, INDC(NDS)-0833, 2021, and for Bi arXiv:2503.19488). A site's number counts its element's sites in the structure's order. The gradients are calculated with harder PAW data than usual, which can change the gradients at elements other than Bi by about a tenth.", "Spin–orbit coupling is left out, which can move the gradients at and beside Bi, Pu and Te. In our tests it moved some heavy elements' by next to nothing, and Bi's in Bi₂Se₃ by over half.", "The gradients are those of the magnetic state, whose order, uneven filling of the orbitals or slight distortion can give a site a gradient or an asymmetry that the structure's symmetry forbids. Where it makes a site's atoms differ, the largest is given. An NQR line leaves out the hyperfine field of that order, which would split it.", "The remaining notes are on the crystal's structure and ground state.", "A partly filled 5f shell has several states in r²SCAN, and a calculation can end in one that is up to 0.1 eV per atom above the lowest, with another gap and another ranking of the magnetic orders.", "The ground state's two gaps alone don't show whether spin–orbit coupling has inverted the bands.", "With moments on an open 5f shell, the gap in r²SCAN+rVV10 was typically one to two thirds of HSE06's in our tests, both without spin–orbit coupling, which may narrow them.", "With spin–orbit coupling a gap in r²SCAN+rVV10 is usually too narrow, unless the bands are inverted, so it needn't be nearer the real one than the gap without.", "r²SCAN+rVV10 can choose the wrong magnetic order, or give one to a crystal that really has none."], "caution": "The crystal's structure or ground state is in some doubt; see the notes after the results.", "values": {"sites": {"Cs1": {"Vzz_1e21_V_per_m2": -9.58, "asymmetry": 0.05, "isotope": "133Cs", "quadrupole_coupling_size_MHz": 0.795, "highest_NQR_line_MHz": 0.17}, "Cs2": {"Vzz_1e21_V_per_m2": -9.63, "asymmetry": 0.05, "isotope": "133Cs", "quadrupole_coupling_size_MHz": 0.799, "highest_NQR_line_MHz": 0.171}, "Bi": {"Vzz_1e21_V_per_m2": -3.62, "asymmetry": 0.37, "Vzz_axis": "at 57° to its shortest bond (to Te)", "isotope": "209Bi", "quadrupole_coupling_size_MHz": 37.0, "highest_NQR_line_MHz": 6.09}, "Pu": {"Vzz_1e21_V_per_m2": null}, "Te1": {"Vzz_1e21_V_per_m2": -20.9, "asymmetry": 0.19}, "Te2": {"Vzz_1e21_V_per_m2": -23.0, "asymmetry": 0.22}}}, "structure": {"cell": {"a": 7.979, "b": 13.81, "c": 9.247, "beta": 106.85}, "sites": [["Cs", "2a", 0, 0, 0], ["Cs", "4g", 0, 0.3331, 0], ["Bi", "4h", 0, 0.1668, 0.5], ["Pu", "2d", 0, 0.5, 0.5], ["Te", "4i", 0.2304, 0, 0.6953], ["Te", "8j", 0.2321, 0.3331, 0.6937]], "relaxed_in": "r²SCAN+rVV10", "starting_structure": "a calculated one from the Alexandria database"}, "ground_state": {"method": "r²SCAN+rVV10", "program": "dft", "energy_above_hull_meV_per_atom": 3, "magnetic_order": "ferromagnetic"}, "notes_on_the_results": {"notes": ["In 10²¹ V/m², Vzz comes out as +9.66 (asymmetry 0.46) at Pu. That isn't given as a value, since the f shell may be partly filled, and this calculation can't be relied on for which of its orbitals are filled.", "By Löwdin's projections, Bi's p orbital along the axis of Vzz holds 0.83 electrons, and the two across it 0.81 each on average. These counts move charge from anions to cations, so they compare only between sites with like neighbours, and to about 0.03 electron. In our tests an imbalance of under 0.2 electron followed the gradient poorly.", "The remaining notes are on the crystal's structure and ground state.", "The ground state's moments on plutonium are the spins alone, without the orbital moments that spin–orbit coupling brings. The real moments on plutonium, and their order, may be quite different, or they may vanish."]}, "run_times": {"this_property": ["r²SCAN+rVV10 single point with electric field gradients (12 atoms, 96 k-points, spin-polarised, 800 eV cutoff): 9.7 min on 16 vCPUs (Intel Xeon).", "r²SCAN+rVV10 single point (12 atoms, 96 k-points, spin-polarised): 7.2 min on 16 vCPUs (Intel Xeon).", "Together these used 4.5 vCPU-hours."]}}